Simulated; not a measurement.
{"formula": "WMoSe4", "space_group": "P-6m2", "property": "core-level binding energy in X-ray photoemission", "of": {"line": "Se 3d5/2"}, "method": {"name": "HSE06 without the valence electrons' spin–orbit coupling, with a core electron taken out of one atom in a supercell of 48 atoms, and the valence electrons relaxed (ΔSCF)", "program": "dft", "known_error": "In our tests without moments, this calculation in HSE06 put 15 measured lines of elements past Ti too low by 0.4 to 2.8 eV, so only differences between one element's crystals should be set against measurements."}, "notes": ["The hole leaves the supercell charged. The DFT code adds 0.12 eV for its periodic images, with the electrons' permittivity of 6.6 to 15.2 that it gives in r²SCAN.", "Counted from the valence band's top, an energy tells as much of that top as of the atom's charge, and a spectrum that is counted from the Fermi level would lie higher.", "The sites of Se are numbered as the structure lists them, and a value without a site is the mean over its atoms.", "The energies are the calculation's own, with no measured line to set their scale. In the supercell, the DFT code's search for a lower state of the electrons was off. Satellites, vibrations and surfaces are left out."], "caution": "The crystal's structure or ground state is in some doubt; see the notes after the results.", "structure": {"cell": {"a": 3.305, "c": 13.125}, "sites": [["W", "1a", 0, 0, 0], ["Mo", "1d", "1/3", "2/3", 0.5], ["Se", "2h", "1/3", "2/3", 0.1267], ["Se", "2i", "2/3", "1/3", 0.3737]], "relaxed_in": "r²SCAN+rVV10", "starting_structure": "a calculated one from the Open Quantum Materials Database"}, "values": {"binding_energy_from_the_valence_band_top_eV": 53.42, "binding_energy_from_the_valence_band_top_by_site_eV": {"Se1": 53.45, "Se2": 53.4}, "counted_from": "the valence band's top"}, "ground_state": {"method": "r²SCAN+rVV10", "program": "dft", "energy_above_hull_meV_per_atom": 3, "magnetic_order": "none"}, "notes_on_the_results": {"notes": ["The same calculation in plain r²SCAN gives a mean of 54.57 eV. Part of that difference is the core's own, and alike in all of the element's crystals.", "The remaining notes are on the crystal's structure and ground state.", "The crystal's relaxation began in space group Amm2 with 6 atoms in the primitive cell, and ended within 0.03 Å of the higher symmetry of space group P-6m2.", "At its size, the gap in r²SCAN+rVV10 is typically 20 to 40% too narrow, by our tests, and can be under half the real one."]}, "run_times": {"this_property": ["HSE06 single point (6 atoms, 64 k-points): 18 s on 16 vCPUs (AMD EPYC).", "r²SCAN DFPT permittivity and Born charges with their ground state (6 atoms, 256 k-points, further k-points of its own for the field's response): 36 s on 16 vCPUs (AMD EPYC).", "pydefect, image-charge correction: 2 s on 4 vCPUs (Intel Xeon).", "HSE06 ΔSCF core-level binding energy from a ground state and a spin-polarised core-hole run, 2 runs (48 atoms, 8 k-points): 42 to 52 min each on 32 vCPUs (AMD EPYC).", "r²SCAN+rVV10 single point (6 atoms, 64 k-points): 13 s on 4 vCPUs (AMD EPYC).", "r²SCAN single point (6 atoms, 64 k-points): 9 s on 4 vCPUs (AMD EPYC).", "r²SCAN ΔSCF core-level binding energy from a ground state and a spin-polarised core-hole run, 2 runs (48 atoms, 8 k-points): 1.8 to 2.0 min each on 16 vCPUs (AMD EPYC).", "Together these used 51 vCPU-hours."]}}